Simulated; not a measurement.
{"title": "GeF₂ leaving (*Ge)₂GeF₂, on Ge(111), with one H on each top Ge atom (after 1 HF)", "sort": "desorption of a product", "process": "chemical etching, by neutral molecules or atoms in a vacuum, with no ions, light or solvent", "equation": "(*Ge)₂GeF₂ → the surface without it + GeF₂(g)", "notation": "A star marks an atom that is bound to the rest of the solid, a dot a dangling bond, and (g) one molecule or atom in the gas.", "surface": "Ge(111), with one H on each top Ge atom. On the reacting Ge atom, F took the place of H. The surface had already been through (*Ge)₃GeF + HF(g) → (*Ge)₂GeF₂ + *GeH. Each earlier step gave the lowest such product that a search found, whatever its barrier.", "series": [{"series": "A surface atom desorbs with its end groups (the atom's end groups: F₂; the atom's bonds to the solid: 2; the earlier steps: 1 × HF; what leaves with it: F₂)", "what_changes": "the surface and its site", "here": "Ge(111), with one H on each top Ge atom; site 1; (*Ge)₂GeF₂"}, {"series": "A surface atom desorbs with its end groups (the surface: Ge(111), with one H on each top Ge atom; the site: 1; the atom's end groups: X₂; the atom's bonds to the solid: 2; the earlier steps: 1 × HX; what leaves with it: X₂)", "what_changes": "the halogen X", "here": "F"}], "method": {"slab": "The slab was cut from the bulk crystal, with 3 bilayers and an H-capped back. The lowest bilayer and its H are held. For this record DFT relaxed all but the 27 held atoms of the slab's 74 (Ge₅₄H₁₈F₂), in a periodic cell of 12.00 by 12.00 Å at 120° (1.25 nm²) that is 25 Å high. The cell's sides and the held atoms' places were set beforehand, with our DFT code, another plane-wave PAW code.", "dft": "Plane-wave PAW DFT in VASP 6.6.1, with a cutoff of 500 eV, a 2×2 mesh of k-points shifted from Γ by 0.5 and 0.5 of a step, Gaussian smearing of 0.01 eV and a dipole correction. Each gas is one molecule in a box, at the same cutoff. The PAW datasets are VASP's F_GW_new, Ge_GW, Ge_d and H_GW, whose projectors are applied in real space on slabs. Of an element's two, the one with the d shell as valence is for its atoms in the bonds that the search named, those that leave, those bound to N, O or F before the step, and a gas's. Structures were converged on r²SCAN+rVV10's own forces, to 0.045 eV/Å unless a doubt says otherwise, by our optimiser, in which a learned potential only chooses the next point. Each energy is then a single point from a fresh start, with its total moment held at a whole number. Where a closed shell on a slab had orbitals that polarise easily, or a narrow gap, a start with opposed moments was tried too, and a triplet if that won, if the gap was narrow or, in r²SCAN+rVV10, if one atom had filled and empty levels close together. A molecule with a small gap was tried at other total moments. Other methods began from r²SCAN+rVV10's moments, and on a slab kept an open shell's total. The lowest state is given, and that search can miss a lower one. The values in HSE06-D3(BJ), rev-vdW-DF2 and RPBE are such single points on r²SCAN+rVV10's structures, and not those methods' own minima or saddles. RPBE has no dispersion term, so can put a state that dispersion binds, as it does a large adsorbed molecule, far too high. Short launches in RPBE start each run, seed its spins, and print the charges of r²SCAN+rVV10's orbitals, which they then hold still. Their energies and forces, of which VASP can warn, aren't used. HSE06's exact exchange is on VASP's coarser grid (PRECFOCK = Fast), which by an estimate puts about 1% of such cases off by 0.02 to 0.05 eV, or over 10% of a small value.", "search": "Paths were searched with the potential PET-MAD (PET-MAD-S 1.6, learned from r²SCAN without spin), with D3(BJ) added. From 2 choices of reacting atoms it relaxed 108 poses with the bonds half made, tried to climb from 15 of them to saddles, and drove the bonds from 10 other starts, and found 11 paths, repeats included. The choices were of these sorts: directly; with its two neighbours drawn together. 3 of the lowest paths were then tried in DFT. The record gives the lowest, preferring those without side reactions. Each saddle has a negative curvature in DFT, and was followed down on both sides. A lower path, or another reaction altogether, may exist. Beside those counts, a second search from 29 new starts, with another learned potential, offered DFT two further paths. The lowest product was also sought by a second search, from new starts.", "zero_point_terms": "They are harmonic, from the vibrations of 15 atoms at and around the reacting bonds, with all the others held. DFT's are from central differences of 0.03 Å, which soften the turning of an X–H, so that a free H₂'s or HF's reads up to about 200i cm⁻¹. "}, "known_errors": ["Against seven measured activation energies of eliminations from silanes, halodisilanes and germanes in the gas, r²SCAN+rVV10 with zero-point terms was off by 0.18 eV on average (8%), and missed our mark on the changes between like reactions (0.28 eV off, or about 100% of their mean size). On those molecules ωB97M-V (7%) and CCSD(T) (5%) met our marks. Taking SiF₂, SiCl₂, GeCl₂ or GeBr₂ out of a whole dimer on a perfect (100) terrace needed about twice the energy that their measured desorption temperatures imply (2.1 eV or 93% more, for an assumed prefactor of 10¹⁴ per second), which missed our mark, so a real face probably loses them by another route. These checks, and any counts of repeated searches, are from calculations in our DFT code, another code. The quickest 26 of 28 steps that were searched afresh in both codes had the same sort of outcome, though in one a search found only a part of the path. Their r²SCAN+rVV10 barriers and other energies differed by a mean 0.018 eV (under 2%), and by at most 0.05 eV but for two reaction energies (0.13 and 0.28 eV), whose searches probably found different products. The other 2 weren't compared.", "In a random 44 steps with a whole barrier, a harder search from another seed moved that by a mean 0.04 eV (3%), and lowered no highest saddle by over 0.05 eV, but in two it found only a barrier 0.3 or 0.5 eV (5 or 48%) higher. Of eight with a partial or stray path, it lowered one by 1.05 eV (75% of those barriers' mean). Of 11 with no barrier, it gave a saddle in one. ", "Energies are electronic ones, extrapolated to no smearing, with no zero-point, thermal or entropy terms and no spin–orbit coupling. They hold for this slab and coverage, and the slab's size wasn't varied for this case.", "A surface that earlier steps prepared may not be in its lowest form. "], "doubts": ["Some of these results are doubtful; see the notes after them."], "reacting_bonds": {"mechanism_searched": "The reacting Ge atom and its F₂ are drawn away from every atom that holds them.", "site_and_mechanism": "with its two neighbours drawn together", "bonds_to_break": ["Ge46–Ge37", "Ge46–Ge40"], "pairs_that_the_search_drew_together": ["Ge37–Ge40"]}, "outcome": "One saddle was found on the path. After that the atoms had to be dragged into the product's bonding, and fell out of it when they were let go, so the path's end is no minimum. The path's end lies 0.33 eV above the saddle, so the whole step needs more than its barrier. The step's largest rise is from the surface before the step to the products apart.", "values": [{"quantity": "barrier, for a part of the step", "definition": "The energy of the saddle less that of the surface before the step.", "eV": {"r²SCAN+rVV10": 1.55, "HSE06-D3(BJ)": 1.62, "rev-vdW-DF2": 0.91, "RPBE": 0.77}, "agreement": "The slab's 3 methods with dispersion span 0.71 eV, or 46% of r²SCAN+rVV10's value.", "zero_point_term_to_add_eV": {"r²SCAN+rVV10": -0.06}}, {"quantity": "largest rise", "definition": "Each method's own largest rise from one state to a later one, between the reactants and the products, among the states that it calculated. In r²SCAN+rVV10 it's from the surface before the step to the products apart.", "eV": {"r²SCAN+rVV10": 2.2, "HSE06-D3(BJ)": 2.29, "rev-vdW-DF2": 1.44, "RPBE": 0.77}, "agreement": "The slab's 3 methods with dispersion span 0.85 eV, or 39% of r²SCAN+rVV10's value.", "zero_point_term_to_add_eV": {"r²SCAN+rVV10": -0.08}}, {"quantity": "reaction energy", "definition": "The energy of the products apart less that of the surface before the step. It's negative where the step releases energy. The surface after is the lowest of 2 relaxed forms.", "eV": {"r²SCAN+rVV10": 2.2, "HSE06-D3(BJ)": 2.29, "rev-vdW-DF2": 1.44, "RPBE": 0.72}, "agreement": "The slab's 3 methods with dispersion agree on the sign, and span 0.85 eV, or 39% of r²SCAN+rVV10's value. RPBE, without dispersion, has the same sign as r²SCAN+rVV10.", "zero_point_term_to_add_eV": {"r²SCAN+rVV10": -0.08}}], "notes": ["Where two minima follow each other on the path, the saddle between them wasn't located. They can differ in conformation or in bonding.", "A separate search over sites and conformers found no product of this equation alone that lies more than 0.05 eV below this path's.", "No rate is given, since the barrier or the vibrations that were calculated don't support one."], "states": {"about": "All of these are r²SCAN+rVV10's, unless a key names another method. An atom's number is its place in the cell, and a bonded neighbour is any atom within about 1.3 times the sum of the covalent radii, which at a saddle can be a mere contact. Energies count from the surface before the step, with any arriving gas far away. An imaginary wavenumber is from DFT's curvature along a direction that the optimiser's model gave, so its size is roughly a lower limit. Stiff vibrations are the harmonic ones above 1300 cm⁻¹, of the atoms around the reacting bonds alone. A slab's gap and edges are those of the whole thin slab at its k-points, surface states and underside included, so they aren't the material's own. Those points omit Γ, so they can overstate even the slab's gap, and serve only to compare states. Where a molecule has no bound empty level, its LUMO is a state of its box. The dipole is the whole cell's, and is positive where its positive end is on top. Bader's charges are left out where their basins were doubtful, and on a slab with covalent bonds between like atoms, where their signs can mislead. Hirshfeld's are on another scale, and are usually several times smaller. ", "in_order": [{"state": "the surface before the step", "is": "a minimum", "energy_eV": 0.0, "lengths_Å": {"Ge46–Ge37": 2.45, "Ge46–Ge40": 2.45, "Ge37–Ge40": 4.14}, "stiff_vibrations_per_cm": [2078, 2082, 2103, 2106], "bonded_neighbours_Å": {"Ge37": "Ge52 2.43, Ge47 2.44, Ge46 2.45, Ge28 2.47", "Ge40": "Ge49 2.43, Ge50 2.44, Ge46 2.45, Ge31 2.47", "Ge46": "F73 1.76, F72 1.78, Ge40 2.45, Ge37 2.45"}, "hirshfeld_charges_e": {"Ge37": 0.01, "Ge40": 0.01, "Ge46": 0.32}, "gap_eV": {"r²SCAN+rVV10": 1.55, "HSE06-D3(BJ)": 1.89}, "band_edges_from_the_vacuum_eV": {"r²SCAN+rVV10": {"highest_filled": -5.2, "lowest_empty": -3.65}, "HSE06-D3(BJ)": {"highest_filled": -5.39, "lowest_empty": -3.5}}, "dipole_e_Å": -0.34}, {"state": "the path's start", "is": "a minimum", "energy_eV": 0.0, "lengths_Å": {"Ge46–Ge37": 2.45, "Ge46–Ge40": 2.45, "Ge37–Ge40": 4.15}}, {"state": "the saddle", "is": "a saddle", "energy_eV": 1.55, "lengths_Å": {"Ge46–Ge37": 2.97, "Ge46–Ge40": 3.61, "Ge37–Ge40": 3.86}, "stiff_vibrations_per_cm": [2055, 2077, 2083, 2108], "bonded_neighbours_Å": {"Ge37": "Ge47 2.45, Ge52 2.49, Ge28 2.49, Ge46 2.97", "Ge40": "Ge31 2.42, Ge50 2.43, Ge49 2.43", "Ge46": "F72 1.77, F73 1.79, Ge37 2.97"}, "hirshfeld_charges_e": {"Ge37": -0.01, "Ge40": 0.06, "Ge46": 0.35}, "gap_eV": {"r²SCAN+rVV10": 0.37, "HSE06-D3(BJ)": 0.55}, "dipole_e_Å": -0.37}, {"state": "intermediate 1", "is": "a minimum", "energy_eV": 1.1, "lengths_Å": {"Ge46–Ge37": 2.59, "Ge46–Ge40": 3.63, "Ge37–Ge40": 4.13}, "other_bonds_since_the_reactants": "Ge40–F73 formed"}, {"state": "the path's end", "is": "no minimum, but the point to which the atoms were dragged", "energy_eV": 1.88, "lengths_Å": {"Ge46–Ge37": 4.08, "Ge46–Ge40": 4.67, "Ge37–Ge40": 3.58}}, {"state": "the surface after the step", "is": "a minimum", "lengths_Å": {"Ge37–Ge40": 3.55}, "stiff_vibrations_per_cm": [2054, 2059, 2061, 2068], "bonded_neighbours_Å": {"Ge37": "Ge47 2.44, Ge28 2.45, Ge52 2.50", "Ge40": "Ge50 2.43, Ge31 2.44, Ge49 2.48"}, "hirshfeld_charges_e": {"Ge37": 0.01, "Ge40": 0.03}, "gap_eV": {"r²SCAN+rVV10": 0.4, "HSE06-D3(BJ)": 0.59}, "band_edges_from_the_vacuum_eV": {"r²SCAN+rVV10": {"highest_filled": -4.78, "lowest_empty": -4.37}, "HSE06-D3(BJ)": {"highest_filled": -4.9, "lowest_empty": -4.3}}, "dipole_e_Å": -0.04}, {"state": "the leaving gas", "is": "a molecule of GeF₂", "bonded_neighbours_Å": {"Ge46": "F73 1.75, F72 1.75"}, "hirshfeld_charges_e": {"Ge46": 0.52}, "homo_lumo_gap_eV": {"r²SCAN+rVV10": 4.81, "HSE06-D3(BJ)": 5.7}}]}, "structures": {"about": "Positions in Å of the reacting groups and the atoms that hold them, with the vacuum along +z. The minima and saddles are r²SCAN+rVV10's. The slab is periodic in its plane, so two bonded atoms may be printed a cell apart.", "the path's start": "Ge28 2.04 8.07 11.67; Ge31 5.98 8.07 11.67; Ge37 1.93 8.19 14.13; Ge40 6.08 8.19 14.14; Ge46 4.01 7.63 15.30; Ge47 1.95 10.51 14.88; Ge49 8.04 6.97 14.88; Ge50 6.06 10.52 14.88; Ge52 -0.02 6.97 14.88; F72 4.00 8.87 16.58; F73 4.01 6.27 16.42", "the saddle": "Ge28 2.03 8.07 11.74; Ge31 5.99 8.08 11.61; Ge37 2.19 8.06 14.22; Ge40 6.05 8.16 14.02; Ge46 3.72 7.74 16.75; Ge47 1.97 10.41 14.85; Ge49 7.96 6.93 14.87; Ge50 5.97 10.44 14.86; Ge52 0.06 6.96 14.88; F72 2.16 7.30 17.48; F73 4.37 6.08 16.75", "the surface after the step": "Ge28 2.02 8.09 11.67; Ge31 5.97 8.09 11.64; Ge37 2.28 8.05 14.11; Ge40 5.83 8.10 14.07; Ge47 2.03 10.37 14.83; Ge49 7.89 6.94 14.84; Ge50 5.96 10.40 14.84; Ge52 0.16 6.94 14.84"}, "notes_on_the_results": {"doubts": ["At the saddle none of the step's own bonds is clearly forming or breaking: each is either well beyond a bond's length or little changed by the unstable mode, in which F72 moves most. So it's either a very loose saddle or that of another motion on the way, such as a group's turning. Values that rest on it are this path's, and a better path may lie lower."]}, "run_times": ["r²SCAN+rVV10 relaxation in VASP, with the learned potential PET-MAD choosing the steps (72 atoms): 2,576 s on 16 vCPUs (AMD EPYC).", "r²SCAN+rVV10 single point in VASP, after a rough start in RPBE, 13 runs (71 to 74 atoms): 229 to 2,829 s each on 32 vCPUs (AMD EPYC, Intel Xeon).", "search for the lowest product with the learned potential PET-MAD and D3(BJ), 2 runs (74 atoms): 63 to 142 s each on 16 vCPUs (AMD EPYC).", "r²SCAN+rVV10 relaxation in VASP, with the learned potential PET-MAD choosing the steps, 7 runs (71 to 74 atoms): 338 to 1,069 s each on 32 vCPUs (AMD EPYC, Intel Xeon).", "r²SCAN+rVV10 relaxation of a molecule in VASP, with the learned potential PET-MAD choosing the steps, 2 runs (2 to 3 atoms): 112 to 216 s each on 8 vCPUs (AMD EPYC).", "r²SCAN+rVV10 single point of a molecule in VASP, after a rough start in RPBE, 2 runs (2 to 3 atoms): 94 to 161 s each on 8 vCPUs (AMD EPYC).", "relaxations with the learned potential PET-MAD and D3(BJ) (74 atoms): 155 s on 8 vCPUs (AMD EPYC).", "search for the step's paths with the learned potential PET-MAD and D3(BJ) (74 atoms): 717 s on 16 vCPUs (AMD EPYC).", "starts for a second search with the learned potential PET-MAD and D3(BJ) (74 atoms): 203 s on 8 vCPUs (AMD EPYC).", "searches for saddles and their ends with a learned potential, and not DFT (74 atoms): 68 s on one shared H100.", "single points on a second search's paths with the learned potential PET-MAD and D3(BJ) (74 atoms): 42 s on 4 vCPUs (Intel Xeon).", "r²SCAN+rVV10 search for saddles and their ends in VASP, with the learned potential PET-MAD choosing the steps (74 atoms): 48,129 s on 32 vCPUs (AMD EPYC).", "first guesses at the step's saddles with the learned potential PET-MAD and D3(BJ) (74 atoms): 226 s on 16 vCPUs (AMD EPYC).", "relaxations with a learned potential, and not DFT (71 atoms): 9 s on one shared H100.", "checks of the proposed structures with the learned potential PET-MAD and D3(BJ) (74 atoms): 17 s on 8 vCPUs (Intel Xeon).", "rev-vdW-DF2 single point of a molecule in VASP, after a rough start in RPBE (3 atoms): 78 s on 8 vCPUs (AMD EPYC).", "RPBE single point of a molecule in VASP, after a rough start in RPBE (3 atoms): 40 s on 8 vCPUs (AMD EPYC).", "HSE06-D3(BJ) single point of a molecule in VASP, after a rough start in RPBE (3 atoms): 29 s on 8 vCPUs (AMD EPYC).", "rev-vdW-DF2 single point in VASP, after a rough start in RPBE, 3 runs (71 to 74 atoms): 365 to 1,147 s each on 16 vCPUs (AMD EPYC, Intel Xeon).", "RPBE single point in VASP, after a rough start in RPBE, 3 runs (71 to 74 atoms): 191 to 870 s each on 16 vCPUs (AMD EPYC).", "HSE06-D3(BJ) single point in VASP, after a rough start in RPBE, 3 runs (71 to 74 atoms): 1,508 to 3,134 s each on 32 vCPUs (AMD EPYC, Intel Xeon).", "r²SCAN+rVV10 force constants by finite differences in VASP, 3 runs (71 to 74 atoms): 8,092 to 11,931 s each on 32 vCPUs (AMD EPYC).", "r²SCAN+rVV10 force constants by finite differences in VASP (3 atoms): 1,063 s on 8 vCPUs (AMD EPYC)."]}